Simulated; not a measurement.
{"series": "CO through sheets with a ten-atom hole (two fused rings) whose 8 rim atoms each carry one H", "what_changes": "the sheet", "about": "These values are gathered from the members' own records, and the series may have further members that aren't given here. A pair of members is compared in the methods that have both. The methods disagree on it if two put it in opposite orders, each by more than any stated margin, and it's otherwise too close to tell if one is within that margin. Signs are counted likewise. A percentage is null where the mean size is within the margin. Agreement between methods doesn't show that they're right.", "quantities": [{"quantity": "the highest saddle on the lowest way through that was found, over the free gas and the empty sheet (negative where it's no barrier to a molecule that comes from the gas), in eV", "methods_and_checks": ["Plane-wave PAW DFT in VASP 6.6.1, on a neutral, free-standing sheet. r²SCAN+rVV10 (in TaS₂ and NbS₂, rev-vdW-DF2) relaxed the minima and paths, which the learned potential PET-MAD-S 1.6 proposed, and the other functionals are single points at its structures. Energies are static, with no zero-point terms. This kind missed four of its five marks against measurements, in r²SCAN+rVV10, one of them only for want of two rates. The barriers out of bilayer silica's cage for Ar, Kr and Xe are 1% under, 11% over and 22% over those that we infer from release temperatures on Ru (Zhong et al., Adv. Funct. Mater. 29, 1806583), so their rise from Ar to Xe is 57% too steep. Ten wells on graphene are 19% deeper in all than values scaled from graphite's, and neon's twice as deep. Three wells' heights are within 4%. Of twelve measured limits on rates through perfect sheets, ten are met, and for two we have no rate. We found no measured barrier for a known vacancy, boundary or hole, so those are unchecked. The search can miss a lower path or minimum. Eight random cases were searched again, harder and from another seed: seven gave the same within 2 meV, and one a top 16% higher. In cells 1.8 times as large, three cases on graphene and h-BN had tops and wells within 7%. The other functionals are at the main one's lattice constant, so part of their spread is strain. In graphene and h-BN, RPBE gains about 0.8 eV for each Å by which the sheet's bonds lengthen in all, which can be most of a low barrier, and rev-vdW-DF2 a third of that. On the chalcogenides that turns the relaxations' noise into up to 0.01 eV, or all of helium's well. "], "members": [{"member": "graphene", "note": "At the top the sheet's bonds are 0.36 Å longer in all than when it is empty. By a fit across our cases, that alone lowers RPBE+D3(0)'s value by about 0.3 eV, as the sheet isn't at its own lattice constant, so the spread here isn't that of the fully relaxed methods.", "r²SCAN+rVV10": 0.205, "HSE06+D3(BJ)": 0.318, "rev-vdW-DF2": 0.173, "RPBE+D3(0)": -0.044}, {"member": "monolayer h-BN", "note": "At the top the sheet's bonds are 0.36 Å longer in all than when it is empty. By a fit across our cases, that alone lowers RPBE+D3(0)'s value by about 0.3 eV, as the sheet isn't at its own lattice constant, so the spread here isn't that of the fully relaxed methods.", "r²SCAN+rVV10": 0.168, "HSE06+D3(BJ)": 0.281, "rev-vdW-DF2": 0.138, "RPBE+D3(0)": -0.036}], "agreement": {"margin": 0.05, "all methods": {"on_each_member's_sign": {"agree": 0, "disagree": 0, "too_close_to_tell": 2}, "on_each_pair's_order": {"agree": 0, "disagree": 0, "too_close_to_tell": 1}}, "HSE06+D3(BJ) against r²SCAN+rVV10": {"on_each_member's_sign": {"agree": 2, "disagree": 0}, "on_each_pair's_order": {"agree": 0, "disagree": 0, "too_close_to_tell": 1}, "mean_difference": 0.113, "mean_absolute_difference_as_percent_of_the_mean_size": 60.6, "mean_absolute_difference_in_changes_between_members_as_percent_of_their_mean_size": null}, "rev-vdW-DF2 against r²SCAN+rVV10": {"on_each_member's_sign": {"agree": 2, "disagree": 0}, "on_each_pair's_order": {"agree": 0, "disagree": 0, "too_close_to_tell": 1}, "mean_difference": -0.031, "mean_absolute_difference_as_percent_of_the_mean_size": 16.6, "mean_absolute_difference_in_changes_between_members_as_percent_of_their_mean_size": null}, "RPBE+D3(0) against r²SCAN+rVV10": {"on_each_member's_sign": {"agree": 0, "disagree": 0, "too_close_to_tell": 2}, "on_each_pair's_order": {"agree": 0, "disagree": 0, "too_close_to_tell": 1}, "mean_difference": -0.227, "mean_absolute_difference_as_percent_of_the_mean_size": 121.4, "mean_absolute_difference_in_changes_between_members_as_percent_of_their_mean_size": null}}}, {"quantity": "the lowest unbonded minimum that was found at the opening before any hump of the way through, from above, over the free gas and the empty sheet (negative where it binds), in eV", "methods_and_checks": ["Plane-wave PAW DFT in VASP 6.6.1, on a neutral, free-standing sheet. r²SCAN+rVV10 (in TaS₂ and NbS₂, rev-vdW-DF2) relaxed the minima and paths, which the learned potential PET-MAD-S 1.6 proposed, and the other functionals are single points at its structures. Energies are static, with no zero-point terms. This kind missed four of its five marks against measurements, in r²SCAN+rVV10, one of them only for want of two rates. The barriers out of bilayer silica's cage for Ar, Kr and Xe are 1% under, 11% over and 22% over those that we infer from release temperatures on Ru (Zhong et al., Adv. Funct. Mater. 29, 1806583), so their rise from Ar to Xe is 57% too steep. Ten wells on graphene are 19% deeper in all than values scaled from graphite's, and neon's twice as deep. Three wells' heights are within 4%. Of twelve measured limits on rates through perfect sheets, ten are met, and for two we have no rate. We found no measured barrier for a known vacancy, boundary or hole, so those are unchecked. The search can miss a lower path or minimum. Eight random cases were searched again, harder and from another seed: seven gave the same within 2 meV, and one a top 16% higher. In cells 1.8 times as large, three cases on graphene and h-BN had tops and wells within 7%. The other functionals are at the main one's lattice constant, so part of their spread is strain. In graphene and h-BN, RPBE gains about 0.8 eV for each Å by which the sheet's bonds lengthen in all, which can be most of a low barrier, and rev-vdW-DF2 a third of that. On the chalcogenides that turns the relaxations' noise into up to 0.01 eV, or all of helium's well. "], "members": [{"member": "graphene", "r²SCAN+rVV10": -0.145, "HSE06+D3(BJ)": -0.151, "rev-vdW-DF2": -0.128, "RPBE+D3(0)": -0.16}, {"member": "monolayer h-BN", "r²SCAN+rVV10": -0.14, "HSE06+D3(BJ)": -0.148, "rev-vdW-DF2": -0.13, "RPBE+D3(0)": -0.148}], "agreement": {"margin": 0.02, "all methods": {"on_each_member's_sign": {"agree": 2, "disagree": 0}, "on_each_pair's_order": {"agree": 0, "disagree": 0, "too_close_to_tell": 1}}, "HSE06+D3(BJ) against r²SCAN+rVV10": {"on_each_member's_sign": {"agree": 2, "disagree": 0}, "on_each_pair's_order": {"agree": 0, "disagree": 0, "too_close_to_tell": 1}, "mean_difference": -0.007, "mean_absolute_difference_as_percent_of_the_mean_size": 4.9, "mean_absolute_difference_in_changes_between_members_as_percent_of_their_mean_size": null}, "rev-vdW-DF2 against r²SCAN+rVV10": {"on_each_member's_sign": {"agree": 2, "disagree": 0}, "on_each_pair's_order": {"agree": 0, "disagree": 0, "too_close_to_tell": 1}, "mean_difference": 0.0135, "mean_absolute_difference_as_percent_of_the_mean_size": 9.5, "mean_absolute_difference_in_changes_between_members_as_percent_of_their_mean_size": null}, "RPBE+D3(0) against r²SCAN+rVV10": {"on_each_member's_sign": {"agree": 2, "disagree": 0}, "on_each_pair's_order": {"agree": 0, "disagree": 0, "too_close_to_tell": 1}, "mean_difference": -0.0115, "mean_absolute_difference_as_percent_of_the_mean_size": 8.1, "mean_absolute_difference_in_changes_between_members_as_percent_of_their_mean_size": null}}}]}